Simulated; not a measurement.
{"formula": "ZrPd9Al2", "space_group": "P4/mmm", "property": "Bader charges", "method": {"name": "r²SCAN, with Bader's analysis of the density", "program": "our DFT code", "known_error": "In our tests on over 100 crystals, our DFT code's and VASP's mean charges of an element differed by 0.01 e in the median, and by about 0.3 e at most, in perchlorates, where our DFT code's match a calculation with all the electrons."}, "notes": ["Sites are numbered by element in the order of the structure's list, and are given only where an element's atoms differ by 0.05 e or more.", "A Bader charge is not an oxidation state: in a salt it's usually smaller, and in an alloy it also counts how the atoms share the space.", "Our own script averages the atoms' charges, and gives any maximum of the density on a bond between two like atoms of a non-metal or metalloid to those atoms.", "Electrons between the atoms, as in an electride, count as an atom's unless the density has a maximum there."], "values": {"mean_charges_e": {"Zr": 1.82, "Pd": -0.57, "Al": 1.67}, "charges_of_unlike_sites_e": {"Pd1": -0.57, "Pd2": -0.67, "Pd3": -0.51, "Pd4": -0.56}, "mean_basin_volumes_Å3": {"Zr": 12.2, "Pd": 17.0, "Al": 7.7}}, "structure": {"cell": {"a": 3.947, "c": 11.568}, "sites": [["Zr", "1a", 0, 0, 0], ["Pd", "1c", 0.5, 0.5, 0], ["Pd", "2e", 0, 0.5, 0.5], ["Pd", "2h", 0.5, 0.5, 0.336], ["Pd", "4i", 0, 0.5, 0.1736], ["Al", "2g", 0, 0, 0.3418]], "relaxed_in": "r²SCAN", "starting_structure": "a calculated one from the Alexandria database"}, "ground_state": {"method": "r²SCAN", "program": "our DFT code", "energy_above_hull_meV_per_atom": 22, "magnetic_order": "none"}, "run_times": {"this_property": ["Our DFT code, r²SCAN single point with Bader charges (12 atoms, 486 k-points): 20 s on 4 vCPUs (AMD EPYC)."]}}